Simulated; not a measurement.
{"formula": "YTiIr2Ga", "space_group": "I-4m2", "property": "plasma frequency and Fermi velocity", "method": {"name": "r²SCAN", "program": "The DFT code and BoltzTraP2 26.3.1", "known_error": "In our tests on 28 metals, its plasma frequencies missed the measured ones by 13% in the median and were mostly too high, most of all in the magnets Fe and FeSn, at 1.7 and 2.6 times the measured."}, "notes": ["BoltzTraP2 interpolated the bands from 525 irreducible k-points. The sums over the Fermi surface are at 300 K, without spin–orbit coupling. The plasma frequency is Drude's, unscreened. All electrons are taken to have one mean free path λ, which isn't calculated. Correlations that make electrons heavier are left out."], "values": {"plasma_frequency_eV": 3.75, "rms_fermi_velocity_1e5_m_per_s": 4.09, "resistivity_times_mean_free_path_1e-16_ohm_m2": 15.0, "lowest_plasma_frequency_eV": 3.29, "highest_plasma_frequency_eV": 3.96, "resistivity_times_mean_free_path_along_best_axis_1e-16_ohm_m2": 13.0, "resistivity_times_mean_free_path_along_worst_axis_1e-16_ohm_m2": 21.1}, "structure": {"cell": {"a": 3.978, "c": 11.594}, "sites": [["Y", "2a", 0, 0, 0], ["Ti", "2c", 0, 0.5, 0.25], ["Ir", "4e", 0, 0, 0.3878], ["Ga", "2d", 0, 0.5, 0.75]], "relaxed_in": "r²SCAN", "starting_structure": "a calculated one from the Alexandria database"}, "ground_state": {"method": "r²SCAN", "program": "dft", "energy_above_hull_meV_per_atom": 58, "magnetic_order": "none"}, "notes_on_the_results": {"notes": ["The plasma frequency is 3.96 eV in the ab plane and 3.29 along c, with a root mean square of 3.75. On their own k-mesh, these sums have 0.59 states per eV and atom at the Fermi level.", "The resistivity times λ is 13.0 × 10⁻¹⁶ Ω m² in the ab plane and 21.1 along c, with a harmonic mean of 15.0."]}, "run_times": {"this_property": ["r²SCAN single point with band energies, 4 runs (5 atoms, 512 k-points): from 13 s (bands at 87 k-points) to 45 s (bands at 320 k-points) on 4 vCPUs (Intel Xeon), summing to 1.9 min.", "r²SCAN single point with band energies (5 atoms, 512 k-points, bands at 525 k-points): 14 s on 16 vCPUs (Intel Xeon).", "BoltzTraP2, band interpolation and Boltzmann transport, 3 runs (5 atoms, 5 bands): from 4 s (87 irreducible k-points) to 5 s (525 irreducible k-points) on 4 vCPUs (AMD EPYC), summing to 13 s.", "Together these used 12 vCPU-minutes."]}}